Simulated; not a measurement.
{"formula": "Na4Ca2TiP4", "space_group": "Cc", "property": "spin–orbit splittings at the band edges", "method": {"name": "r²SCAN with spin–orbit coupling", "program": "dft", "known_error": "In our tests on 11 semiconductors with no atom heavier than tellurium, r²SCAN's split-off energies were typically 5% under the measured ones (in Carrier and Wei, arXiv:cond-mat/0403409), while its gaps are usually too narrow, and its spin splittings have had only one test against measurement (Sakano et al., arXiv:1205.3005)."}, "notes": ["The bands, and so the gap, were made self-consistent with spin–orbit coupling, with no atom moved.", "Coordinates of k are in the reciprocal axes of the conventional cell.", "The remaining notes are on the crystal's structure and ground state.", "The gap in r²SCAN is typically 20 to 30% too narrow, by our tests."], "values": {"r²SCAN_gap_without_the_coupling_eV": 1.64, "r²SCAN_gap_with_the_coupling_eV": 1.64, "valence_top_at": "near k = (0.17, 1, 0.33)", "conduction_bottom_at": "Γ", "valence_spin_splitting_meV": 5, "conduction_spin_splitting_meV": 0, "conduction_spin_splitting_coefficient_α_eV_Å": "under 0.05"}, "structure": {"cell": {"a": 9.185, "b": 15.921, "c": 7.131, "beta": 91.99}, "sites": [["Na", "4a", 0, 0.0705, 0], ["Na", "4a", 0.0916, 0.2324, 0.6922], ["Na", "4a", 0.0933, 0.4271, 0.5472], ["Na", "4a", 0.3002, 0.3595, 0.0231], ["Ca", "4a", 0.291, 0.0277, 0.6908], ["Ca", "4a", 0.4996, 0.2354, 0.6995], ["Ti", "4a", 0.2988, 0.1667, 0.3041], ["P", "4a", 0.0026, 0.4071, 0.933], ["P", "4a", 0.0849, 0.094, 0.3955], ["P", "4a", 0.2913, 0.306, 0.4122], ["P", "4a", 0.3009, 0.161, 0.9698]], "relaxed_in": "r²SCAN", "starting_structure": "a guess, made by putting other elements into another crystal's structure, and relaxing or resizing it with learned potentials"}, "ground_state": {"method": "r²SCAN", "program": "dft", "energy_above_hull_meV_per_atom": 0, "magnetic_order": "none"}, "notes_on_the_results": {"notes": ["Without the coupling, neither edge is a threefold level that lies clear of the other bands, so no split-off energy is given.", "Spins at the valence edge: the band's two branches lie 4.6 meV apart. The edge lies 0.183 Å⁻¹ from the zone-boundary point k = (0, 1, 0.5), where time reversal makes them meet, and 66 meV higher than the band there. That is more than the splitting, so the edge has been moved by something else, and no linear coefficient describes it.", "Spins at the conduction edge: the band's two branches lie within 1 meV of each other. Near Γ they have no splitting that is linear in k, or one with a coefficient under 0.05 eV Å. The fit gives about 0.006, which is too small to be resolved here."]}, "run_times": {"this_property": ["r²SCAN+SOC single point with band energies (22 atoms, 24 k-points, with a search for the band edges over many further k-points): 81 s on 16 vCPUs (AMD EPYC)."]}}